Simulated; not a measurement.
{"formula": "KFeAlH6", "space_group": "P312", "property": "Mössbauer parameters", "of": {"nucleus": "57Fe"}, "method": {"name": "r²SCAN", "program": "dft", "known_error": "In our tests its isomer shifts missed 37 measured ones by 0.07 mm/s on average, and its splittings were typically a quarter off, but far more in FeSi, FeP and FeSe and where d orbitals are nearly degenerate."}, "notes": ["The parameters are for atoms at rest. Velocities are for the γ ray of 14.41 keV. The splitting has the sign of eQVzz, for the excited level's tabulated quadrupole moment Q of +160 mb (Stone, IAEA, INDC(NDS)-0833, 2021).", "The isomer shift is against α-iron, at room temperature, from the density at the nucleus by a straight line that is fitted to the measured shifts of 37 sites.", "The remaining notes are on the crystal's structure and ground state.", "The gap in r²SCAN is typically 20 to 30% too narrow, by our tests."], "structure": {"cell": {"a": 4.295, "c": 5.839}, "sites": [["K", "1a", 0, 0, 0], ["Fe", "1d", "1/3", "2/3", 0.5], ["Al", "1f", "2/3", "1/3", 0.5], ["H", "6l", 0.0391, 0.3821, 0.3328]], "relaxed_in": "r²SCAN", "starting_structure": "a calculated one from the Alexandria database"}, "values": {"sites": {"Fe": {"isomer_shift_mm_per_s": 0.07, "quadrupole_splitting_mm_per_s": 0.58, "Vzz_1e21_V_per_m2": 3.49, "asymmetry": 0, "Vzz_axis": "along c"}}}, "ground_state": {"method": "r²SCAN", "program": "dft", "energy_above_hull_meV_per_atom": 0, "magnetic_order": "none"}, "notes_on_the_results": {"notes": ["By Löwdin's projections, Fe's d orbitals hold 7.16 electrons, and dxy + dx²−y² − (dxz + dyz)/2 − dz² is +0.10, with z along the axis of Vzz. These counts move charge from anions to cations, so they compare only between sites with like neighbours, and to about 0.03 electron. A positive imbalance makes Vzz more positive, but uneven p orbitals, which aren't counted, often outweigh it."]}, "run_times": {"this_property": ["r²SCAN single point with electric field gradients (9 atoms, 375 k-points): 7 s on 4 vCPUs (Intel Xeon).", "r²SCAN single point (9 atoms, 375 k-points): 11 s on 4 vCPUs (Intel Xeon).", "Together these used 72 vCPU-seconds."]}}